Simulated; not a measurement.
{"step": "SiCl3CH3* → SiCl2CH3* + Cl*", "face": "δ-Ni₂Si(100)", "about": "Part of a network of reactions for the thermal atomic layer deposition of Ni2Si on itself. The slab was cut from the crystal at rev-vdW-DF2's lattice (a = 5.016, b = 3.715, c = 7.040 Å), and is 6.9 Å thick, with its lowest 44% of atoms held and Ni outermost. In rev-vdW-DF2 it had the lowest surface energy, by only 1 to 3%, of 57 endings of 9 low-index faces that aren't polar, each in its smallest cell, at chemical potentials midway between those of the film's equilibria with its two neighbouring solids. In rev-vdW-DF2's tests of this slab with Cl, CO and an adatom, a finer k-mesh than the energies' moved an energy of adsorption by up to 0.007 eV (0.5%), a wider cell (where the site was the same) by 0.009 eV (0.7%), and more held layers by 0.07 eV (5.0%), where the percentages are of those energies' mean size. The film is taken to be this form of the crystal, though it may grow in another, or be amorphous.", "method": "Plane-wave PAW DFT in our DFT code. rev-vdW-DF2 made the structures and vibrations, from starts that learned potentials proposed, and r²SCAN+rVV10, optB88-vdW and RPBE are single points on those structures. optB88-vdW is close kin to rev-vdW-DF2, so their agreement shows little, and RPBE has no dispersion, so it binds large fragments too weakly. A star marks what is adsorbed. Each fragment is alone in its cell on a clean face, where a film that grows is crowded and rough. Energies are electronic, with no zero-point energy unless they say so. The slab is Ni48Si24, with its lowest 32 atoms held, in a cell of 1.05 nm² by 25 Å, with a dipole correction. Its k-mesh is 2×2 shifted for structures and 3×3 for energies, which are extrapolated from a Gaussian smearing of 0.2 eV. Each energy had a search for lower electronic states. rev-vdW-DF2's also tested for a magnet, and the other methods have spin only where it found one. Wavenumbers are with the slab held still, so by the reduced mass the stretch of a bond to one of its atoms is too low, by up to about half where that atom is much the lighter. Reactants and products are each at their lowest found, and apart, from runs that aren't among those timed here. For a metal complex that any cycle doses, a whole silane, H2, O2, O3 and N2O, that is only among the forms in which it lands from the gas. Free molecules and solids were relaxed in rev-vdW-DF2 too, in cells and meshes of their own, and each method has one cutoff for them and the slab. Atoms count as bonded within 1.22 times the sum of their covalent radii plus 0.1 Å, and hollows of different stacking aren't told apart.", "search": "The learned potential PET-MAD began 18 scans and 40 guesses with the bonds half made, and refined the lowest, which it also tried at 24 other places. Another learned potential climbed from 32 copies of the lowest tops. DFT tried 3 of the lowest paths, and a lower one may exist. Moves between sites and conformers are taken to be faster than the step. One calculator jumped between all these structures, which is the likely cause of any warning on its trajectory's energy.", "known_errors": ["Against 15 barriers of small molecules on Ru, Rh, Ir and NiAl, derived from measurements (three are those of functionals that match molecular beams, one of them RPBE), the mean absolute error was 0.41 eV (46% of the mean size) in rev-vdW-DF2, 0.50 (55%) in r²SCAN+rVV10, 0.35 (39%) in optB88-vdW and 0.16 (18%) in RPBE. On average rev-vdW-DF2 put the 7 from the gas 0.56 eV (77%) too low, the 5 splittings on the surface 0.29 eV (31%) too low and the 3 recombinations 0.28 eV (22%) too high. In rev-vdW-DF2, 29 differences between them of over 0.2 eV (0.87 on average) were 58% off, and 86% had the right sign. So rev-vdW-DF2 missed our pass mark (0.2 eV and 25%, with differences under 50% off and 85% right in sign). RPBE met it. Trends between faces are barely tested. No measured case had a halogen, a precursor or a large ligand, or was on Mo or a silicide.", "A random 162 steps were searched again on PET-MAD alone, about three times as hard and from another seed. In rev-vdW-DF2 its top was over 0.1 eV lower (about 14% of a typical barrier) in 24, and that much higher in 11. Only 10 of the lower ones were converged saddles that lead to the products, and those were at most 0.5 eV lower.", "As a test of the program alone, VASP made r²SCAN+rVV10 single points on the same structures for 1099 steps of smaller fragments without spin. Its barriers differed from our DFT code's by a mean 0.004 eV (0.6% of their mean size), and by at most 0.03."], "outcome": "The top is a saddle that was converged on DFT's forces, with a negative curvature along its mode. DFT relaxations from its two sides gave the structures before and after it. Those could stop at 0.05 eV/Å, so either may be a shelf and no true minimum.", "top_above_the_reactants_eV": {"rev-vdW-DF2": 0.53, "r²SCAN+rVV10": 0.59, "optB88-vdW": 0.58, "RPBE": 0.66, "range": "0.13 eV, 22% of their mean size (0.06 eV without RPBE)"}, "top_above_the_free_molecule_eV": {"rev-vdW-DF2": -0.52, "r²SCAN+rVV10": -0.67, "optB88-vdW": -0.51, "RPBE": 0.62, "range": "1.29 eV, 222% of their mean size (0.16 eV without RPBE)", "signs": "differ, but only by RPBE's"}, "reaction_energy_eV": {"rev-vdW-DF2": -0.98, "r²SCAN+rVV10": -1.12, "optB88-vdW": -0.79, "RPBE": -0.66, "range": "0.46 eV, 52% of their mean size (0.33 eV without RPBE)", "signs": "agree"}, "rates": {"about": "By transition-state theory, at kT/h over the highest in free energy of the top and the two sides, with no tunnelling, diffusion or count of equivalent paths. Where two fragments meet, a constant is per site, and is to be multiplied by both coverages. The adsorbate's atoms vibrate harmonically on a rigid slab, with imaginary modes and those under 50 cm⁻¹ raised to that, which understates the entropy of what is loosely bound.", "°C": [200, 300, 400], "forward": {"rev-vdW-DF2_zero_point_change_to_the_top_eV": -0.01, "rev-vdW-DF2_prefactor_over_the_top_at_300_°C_per_s": "1.5e+12", "log10_rate_constant_per_s": {"rev-vdW-DF2": [6.7, 7.6, 8.3], "r²SCAN+rVV10": [6.1, 7.1, 7.9], "optB88-vdW": [6.1, 7.2, 7.9], "RPBE": [5.3, 6.5, 7.4], "range": [1.4, 1.1, 0.9], "range_without_RPBE": [0.6, 0.5, 0.4]}}, "backward": {"rev-vdW-DF2_zero_point_change_to_the_top_eV": 0.01, "rev-vdW-DF2_prefactor_over_the_top_at_300_°C_per_s": "2.3e+12", "log10_rate_constant_per_s": {"rev-vdW-DF2": [-3.9, -1.0, 0.9], "r²SCAN+rVV10": [-6.0, -2.8, -0.5], "optB88-vdW": [-2.4, 0.2, 2.0], "RPBE": [-1.7, 0.7, 2.5], "range": [4.3, 3.5, 3.0], "range_without_RPBE": [3.6, 3.0, 2.5]}}, "from_the_gas": {"about": "Of an ideal gas that is trapped at every collision, and then either leaves or takes this step, on 15 sites a nm².", "collisions_per_site_and_s_at_10_Pa": [6600.0, 6000.0, 5500.0], "log10_chance_per_collision": {"rev-vdW-DF2": [-0.1, -0.5, -0.9], "r²SCAN+rVV10": [0.0, 0.0, -0.2], "optB88-vdW": [-0.2, -0.5, -0.9], "RPBE": [-11.7, -10.3, -9.4], "range": [11.7, 10.3, 9.2], "range_without_RPBE": [0.2, 0.5, 0.7]}}}, "in_rev-vdW-DF2": {"apart": {"SiCl3CH3*": "Cl to 1 Ni (×2)", "SiCl2CH3*": "Si to 3 Ni; Cl to 1 Ni (×2)", "Cl*": "Cl to 2 Ni"}, "along_the_path": {"before": {"eV_against_the_top_on_the_structures_mesh": -0.53, "parting_Si5–Cl6_Å": 2.09, "bonded": "Cl to 1 Ni (×2)"}, "top": {"eV_against_the_top_on_the_structures_mesh": 0.0, "parting_Si5–Cl6_Å": 2.18, "bonded": "Si to 1 Ni; Cl to 1 Ni (×2)"}, "after": {"eV_against_the_top_on_the_structures_mesh": -0.96, "parting_Si5–Cl6_Å": 3.13, "bonded": "Si to 1 Ni; Cl to 2 Ni; Cl to 1 Ni"}}, "at_the_top": {"bonds_to_the_slab_Å": {"Si5–Ni(s)": [2.65], "Cl6–Ni(s)": [2.25], "Cl7–Ni(s)": [2.25]}, "own_bonds_Å": {"C1–H2": 1.1, "C1–H3": 1.1, "C1–H4": 1.1, "C1–Si5": 1.86, "Si5–Cl6": 2.18, "Si5–Cl7": 2.19, "Si5–Cl8": 2.1}, "bader_charge_e": -0.17, "bader_charges_e": {"C1": -0.73, "H2": 0.04, "H3": 0.05, "H4": 0.04, "Si5": 2.46, "Cl6": -0.65, "Cl7": -0.66, "Cl8": -0.72}, "work_function_eV": {"clean": 4.95, "with_it": 5.03}, "d_band_centre_of_the_bonded_atoms_when_clean_eV": -1.33, "largest_move_of_a_slab_atom_Å": 0.22, "wavenumbers_cm-1": "78i 37 48 63 76 126 141 171 191 217 243 256 315 408 453 702 780 789 1228 1385 1392 2944 3029 3032", "structure_Å": "C1 0.00 0.00 2.53; H2 0.45 -1.00 2.50; H3 -0.58 0.10 3.47; H4 -0.67 0.12 1.67; Si5 1.34 1.30 2.54; Cl6 3.33 0.47 2.19; Cl7 0.39 3.24 2.24; Cl8 1.74 1.72 4.55; Ni(s) 2.50 1.03 0.17; Ni(s) -0.05 3.53 0.05"}}, "notes": ["SiCl3CH3* is taken as it lands from the gas, with no full bond from its Si to the slab. A form with one may be much lower, and may be the one in which it lands on another face."], "run_times": ["a search for a fragment's poses with the learned potential PET-MAD (80 atoms): 733 s on 16 vCPUs (Intel Xeon).", "a search for a step's saddles with the learned potential PET-MAD (80 atoms): 1,470 s on 16 vCPUs (Intel Xeon).", "rev-vdW-DF2 search for a saddle and its ends in our DFT code, with the learned potential PET-MAD choosing the steps, 2 runs (80 atoms): 586 to 734 s each on 16 vCPUs (AMD EPYC, Intel Xeon).", "rev-vdW-DF2 relaxation of a slab in our DFT code (72 atoms): 23 s on 16 vCPUs (AMD EPYC).", "rev-vdW-DF2 single point on a slab in our DFT code, with a search for lower electronic states, 3 runs (72 to 80 atoms): 17 to 256 s each on 16 vCPUs (AMD EPYC).", "r²SCAN+rVV10 single point on a slab in our DFT code, with a search for lower electronic states, 2 runs (72 to 80 atoms): 100 to 171 s each on 16 vCPUs (AMD EPYC).", "optB88-vdW single point on a slab in our DFT code, with a search for lower electronic states, 2 runs (72 to 80 atoms): 37 to 146 s each on 16 vCPUs (AMD EPYC, Intel Xeon).", "RPBE single point on a slab in our DFT code, with a search for lower electronic states, 2 runs (72 to 80 atoms): 30 to 67 s each on 16 vCPUs (AMD EPYC, Intel Xeon).", "searches for saddles and their ends with a learned potential, and not DFT (80 atoms): 24 s on one shared H100.", "rev-vdW-DF2 force constants of an adsorbate by finite differences in our DFT code, 2 runs (80 atoms): 320 to 517 s each on 16 vCPUs (AMD EPYC, Intel Xeon)."]}